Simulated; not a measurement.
{"formula": "Ca4Ru6O19", "space_group": "I23", "property": "pair of antisites", "of": {"defect": "Ca and Ru on each other's sites", "ends_as": "another defect, in which an exchanged atom lies far from the site that it was given", "charge": 0}, "method": {"name": "r²SCAN supercell, relaxed in a fixed cell", "program": "dft", "known_error": "It wasn't checked against measurement; in our tests larger cells changed it by up to 0.52 eV, and may change it by more where the two atoms aren't neighbours or leave their sites."}, "notes": ["Two nearby atoms of unlike elements, from among Ca and Ru, were exchanged in an antiferromagnetic supercell of 116 atoms that repeats every 12.8 Å, and all atoms were relaxed in the fixed cell.", "Only the neutral defect was calculated, though in a crystal with a gap a charged one may cost less.", "The remaining notes are on the crystal's structure and ground state.", "r²SCAN can choose the wrong magnetic order, or give one to a crystal that really has none."], "caution": "The crystal's structure or ground state is in some doubt; see the notes after the results.", "structure": {"cell": {"a": 9.072}, "sites": [["Ca", "8c", 0.1437, 0.1437, 0.1437], ["Ru", "12e", 0.165, 0.5, 0], ["O", "2a", 0, 0, 0], ["O", "12d", 0.3622, 0, 0], ["O", "24f", 0.0095, 0.2846, 0.3288]], "relaxed_in": "r²SCAN", "starting_structure": "a calculated one from the Alexandria database"}, "values": {"energy_to_exchange_two_nearby_atoms_eV": 4.23}, "ground_state": {"method": "r²SCAN", "program": "dft", "energy_above_hull_meV_per_atom": 60, "magnetic_order": "antiferromagnetic"}, "notes_on_the_results": {"notes": ["The cheapest pair is Ca–Ru (3.48 Å), whose exchange takes 4.23 eV.", "The exchanged Ru ends 1.1 Å from the site that it was given, so the energy is that of what the swap turns into, and not of a plain pair of antisites. The distances that shorten by 0.4 Å or more, to under 3.6 Å, are 1 O–Ru from 2.43 to 1.74 Å, 1 O–Ru from 2.70 to 1.96 Å, 1 O–Ru from 2.72 to 2.11 Å, 1 Ca–O from 3.37 to 2.77 Å, 1 Ca–O from 3.37 to 2.95 Å, 1 O–Ru from 3.83 to 3.29 Å and 8 more, which may include new bonds. In all, 1 Ru and 1 O move by 1.1 to 1.7 Å.", "The exchanged atoms' moments: Ru −1.2 μB, against −1.3 on its own site. Each is counted in a sphere whose size follows the atom's shortest bond, so part of a change can come from that. The crystal's gap in r²SCAN is 0.60 eV, and the swap leaves no level deep in it, and no free electrons or holes.", "A learned potential (PET-OMat) finds the crystal itself ready to distort, which may be its own error, so DFT started from the undistorted crystal. Other minima weren't looked for, and one may be lower. Also relaxed: Ca–Ru (4.47 Å), 0.03 eV higher; Ca–Ru (3.49 Å), 0.16 eV higher; another Ca–Ru (3.48 Å), 0.52 eV higher; Ca–Ru (3.51 Å), 0.52 eV higher; Ca–Ru (3.90 Å), 0.70 eV higher; Ca–Ru (3.89 Å), 0.72 eV higher; another Ca–Ru (3.90 Å), 0.76 eV higher; Ca–Ru (3.88 Å), 0.83 eV higher.", "The remaining notes are on the crystal's structure and ground state.", "In its magnetic order, a distortion shifts atoms by up to 0.02 Å, which is averaged out in the structure that is given.", "Without a U, the gap in r²SCAN of a compound with moments on an open d shell can be several times too narrow.", "The ground state leaves out spin–orbit coupling, which is strong on Ru, and can change or remove the moments, and with them the order and any gap."]}, "run_times": {"this_property": ["The learned potential PET-OMat, relaxations of a supercell with an antisite pair (116 atoms, 9 defect positions): 2.3 min on 16 vCPUs (AMD EPYC).", "r²SCAN relaxation in a fixed cell, 12 runs (116 atoms, 9 k-points, spin-polarised): from 3.4 min (7 steps) to 16 min (17 steps) on 16 vCPUs (Intel Xeon), summing to 2.0 h.", "r²SCAN single point, 18 runs (116 atoms, spin-polarised): from 75 s (9 k-points) to 8.3 min (3×3×3 k-mesh) on 16 vCPUs, summing to 64 min.", "r²SCAN single point (58 atoms, 18 k-points, spin-polarised): 52 s on 4 vCPUs (Intel Xeon 6975P-C).", "r²SCAN single point (58 atoms, 54 k-points, spin-polarised): 4 s on one H100 GPU.", "Together these used 49 vCPU-hours and 4 s of an H100.", "Its runs, timed or not, include those on the perfect crystal."]}}